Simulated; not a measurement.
{"formula": "Ca5SnBr12", "space_group": "C2/m", "property": "orbital make-up of the electronic states", "method": {"name": "r²SCAN+rVV10, with Löwdin's projections of the states", "program": "our DFT code", "known_error": "In our tests on 61 crystals, our DFT code and VASP agreed within 0.05 eV on a centre and 1 point on a share nine times in ten, but another choice of orbitals often changes a share by 10 to 60% of itself, and typically moves a centre by 0.1 eV, or by 0.3 for an early metal's d and 0.7 for a metal's p."}, "notes": ["Our DFT code projects the states on free atoms' orbitals, made orthogonal by Löwdin's method, and our own script averages over energy, so counts and shares are approximate.", "A shell's centre is the mean energy of the middle 80% of its filled states, over all its element's atoms, and its marks are the means around their 10% and 90% points. Its count includes its share of the bonds, so a formally empty shell has one too.", "Energies are from the valence-band top, and states are counted down to −17 eV. A shell may have gaps between its marks, so its centre is a mean and needn't be a level. Weight in a distant band can pull a mark far out, and the centre too.", "The shares of the highest filled and the lowest empty state are means over any states that are degenerate with them. Those within 0.3 eV can differ, since a flatter band nearby can outweigh that state.", "The rest of the states lies in shells that aren't named, such as most elements' outer s, or in no orbital, as between the atoms. Most metals' empty p shells aren't projected on, so their neighbours' counts and shares take in part of that weight.", "The empty d shell of Ca is projected on for the shares, and not for the counts.", "The d shell of Ca is wide enough to take in part of the neighbours' states, so its weight in the filled states can be too high.", "These states are calculated without spin–orbit coupling, which would split Br 4p and Sn 5p.", "The remaining notes are on the crystal's structure and ground state.", "The gap of a halide in r²SCAN+rVV10 is typically 25 to 35% too narrow, by our tests."], "structure": {"cell": {"a": 7.356, "b": 12.742, "c": 12.708, "beta": 101.12}, "sites": [["Ca", "2a", 0, 0, 0], ["Ca", "4g", 0, 0.3335, 0], ["Ca", "4h", 0, 0.1667, 0.5], ["Sn", "2d", 0, 0.5, 0.5], ["Br", "4i", 0.1996, 0, 0.6272], ["Br", "4i", 0.3749, 0, 0.1246], ["Br", "8j", 0.1254, 0.1666, 0.8762], ["Br", "8j", 0.2138, 0.3286, 0.6273]], "relaxed_in": "r²SCAN+rVV10", "starting_structure": "a calculated one from the Alexandria database"}, "values": {"filled_shells": {"Sn 5s": {"electrons_per_atom": 2.0, "centre_eV": -4.77, "lower_mark_eV": -6.8, "upper_mark_eV": -0.1}, "Sn 5p": {"electrons_per_atom": 1.5, "centre_eV": null, "lower_mark_eV": null, "upper_mark_eV": -2.3}, "Br 4p": {"electrons_per_atom": 5.7, "centre_eV": -2.2, "lower_mark_eV": -3.2, "upper_mark_eV": -1.4}}, "shares_within_0.3_eV_of_the_valence_band_top_percent": {"Br 4p": 65, "Sn 5s": 29, "Ca 3d": 4, "the rest": 1}, "shares_within_0.3_eV_of_the_conduction_band_bottom_percent": {"Sn 5p": 67, "Br 4p": 16, "Ca 3d": 6, "the rest": 11}, "shares_of_the_highest_filled_state_percent": {"Br 4p": 67, "Sn 5s": 26, "Ca 3d": 3, "the rest": 3}, "shares_of_the_lowest_empty_state_percent": {"Sn 5p": 71, "Br 4p": 16, "the rest": 14}}, "ground_state": {"method": "r²SCAN+rVV10", "program": "our DFT code", "energy_above_hull_meV_per_atom": 7, "magnetic_order": "none"}, "notes_on_the_results": {"notes": ["Part of Sn 5p lies far down, among the s bands, which pull its lower mark down to −14.0 eV, and can pull its centre too, which comes out at −4.11 eV, so neither is given as a value."]}, "run_times": {"this_property": ["Our DFT code, r²SCAN+rVV10 single point with density of states, 2 runs (18 atoms, 48 k-points, 405-point k-mesh for the density of states): 82 to 84 s each on 16 vCPUs (Intel Xeon).", "Of these, the runs added for the analysis of the shells (methods run: r²SCAN+rVV10) used 22 vCPU-minutes.", "Of these, the runs added for the analysis of the band edges (methods run: r²SCAN+rVV10) used 22 vCPU-minutes.", "A calculation may also rest on runs that weren't added for it."]}}